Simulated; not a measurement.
{"formula": "CrRe2O8", "space_group": "C2/m", "property": "relaxed structure and formation energy", "method": {"name": "r²SCAN+U+rVV10 (U = 1 eV on Cr)", "program": "our DFT code", "known_error": "On oxides and halides with a U in our tests, it missed measured formation enthalpies by 0.03 eV per atom and volumes by 2% on average. Its competing phases and elements may have used any of our builds. Put on one zero, their energies agreed within 0.13 meV per atom in nine of ten, but about one magnetic run in fifty ended in another state."}, "notes": ["A learned potential took the relaxation's first steps, and DFT finished it. No distortion of lower symmetry was looked for, except any that an order of spins or orbitals brings, so the crystal may be unstable against one.", "The values with spin–orbit coupling rest on a further run, with no atom moved and the spins started along c. All the others leave it out. In our tests on six compounds, our DFT code and VASP differed by 0.01 eV per atom on average in the coupling's effect on the formation energy.", "The hull is built from a list of measured and predicted phases of these elements, in the same method. Most of those were relaxed by a learned potential and then loosely by DFT, which in a few left the potential's cell as it was.", "The energies of the metals with a U, and of O₂, F₂ and Cl₂, each have a shift that is fitted to measured formation enthalpies.", "A label such as O1 counts that element's sites, in the structure's order.", "The formation energy is relative to Cr's fitted energy, hcp Re and O₂'s fitted energy.", "Its gap is called direct or indirect in the zone of the magnetic cell, which is twice as large as the crystal's primitive cell and folds its bands.", "In our tests on oxides, the gap in r²SCAN with a U missed measured ones by 0.5 eV on average, and was about as often too wide as too narrow.", "r²SCAN+U+rVV10 can choose the wrong magnetic order, or give one to a crystal that really has none.", "With a U, an order of the d orbitals can distort a crystal far more than it really does."], "caution": "Some of these results are doubtful; see the notes after them.", "values": {"formation_energy_eV_per_atom": -1.83, "energy_above_hull_meV_per_atom": 70, "band_gap_eV": 0.42, "gap_is_direct": false, "least_direct_gap_eV": 0.51, "density_g_per_cm3": 6.23, "volume_Å3_per_atom": 13.38, "magnetic_order": "antiferromagnetic", "kind_of_order_is_decided_in_this_method": true, "net_moment_μB_per_formula_unit": 0.0, "formation_energy_with_spin_orbit_eV_per_atom": -1.817, "band_gap_with_spin_orbit_eV": 0.41, "dimensions_of_bonding": 2, "is_polar": false, "nearest_neighbours_Å": {"Re–O": 1.73, "Cr–O": 1.99}, "neighbours": {"Cr": "6 O (4 at 1.99 and 2 at 2.15 Å) [CrO₆ octahedron]", "Re": "4 O (2 at 1.73 and 2 at 1.75 Å) [ReO₄ tetrahedron, angles 104 to 117°]", "O1": "1 Re at 1.73 Å and 1 Cr at 2.15 Å (Re–O–Cr 136°)", "O2": "1 Re at 1.73 Å", "O3": "1 Re at 1.75 Å and 1 Cr at 1.99 Å (Re–O–Cr 163°)"}, "shortest_distances_of_other_pairs_Å": {"Re–Re": 3.57, "Cr–Re": 3.6}, "lowest_mixture_of_other_formulas": [{"formula": "CrRe3O12", "space_group": "R3c", "share_of_atoms": 0.485, "formation_energy_eV_per_atom": -1.811, "structure_is_by_analogy": true}, {"formula": "Cr2ReO6", "space_group": "P4_2/mnm", "share_of_atoms": 0.273, "formation_energy_eV_per_atom": -2.134, "structure_is_from": "the Materials Project"}, {"formula": "ReO3", "space_group": "Im-3", "share_of_atoms": 0.242, "formation_energy_eV_per_atom": -1.816, "structure_is_from": "the Materials Project"}], "energy_above_that_mixture_meV_per_atom": 70}, "structure": {"cell": {"a": 9.564, "b": 5.822, "c": 5.292, "beta": 92.17}, "sites": [["Cr", "2a", 0, 0, 0], ["Re", "4i", 0.3411, 0, 0.3117], ["O", "4i", 0.1598, 0, 0.2956], ["O", "4i", 0.3842, 0, 0.6313], ["O", "8j", 0.1091, 0.2435, 0.8316]], "relaxed_in": "r²SCAN+U+rVV10 (U = 1 eV on Cr)", "before_relaxation": {"source": "a calculated one, made by putting other elements into a structure from the Materials Project or the Crystallography Open Database and relaxing it with the learned potential PET-OMat", "space_group": "P-3m1", "cell": {"a": 5.892, "c": 6.603}, "sites": [["Cr", "1a", 0, 0, 0], ["Re", "2d", "1/3", "2/3", 0.2716], ["O", "2d", "1/3", "2/3", 0.5339], ["O", "6i", 0.1707, 0.8293, 0.183]]}}, "notes_on_the_results": {"notes": ["The crystal's relaxation began in space group P-3m1 with 11 atoms in the primitive cell, and didn't keep that symmetry.", "Through its 6 O, Cr shares corners with 6 Re. Through its 4 O, Re shares corners with 3 Cr.", "The strongest bonds, judged by their lengths, form layers, and the shortest contact between those is Re–O at 2.63 Å. The longer bonds between the layers would make it count as three-dimensional if all were about 0.1 Å shorter, so calling it layered says little about how firmly the layers hold.", "Another structure of this formula, one built by analogy with a form of MnRe₂O₈, in space group P-3m1, lies 20 meV per atom above the crystal.", "Occupations of the d shells' natural orbitals, out of 1 for each spin, with U = 1 eV on Cr: Cr, majority 0.96, 0.95 × 2, 0.74, 0.23 and minority 0.17, 0.13, 0.07, 0.05 × 2.", "The electrons with a U may settle in several states, and this is the lowest that a search found in this cell. The orbitals with a U have less symmetry than the starting structure, and the atoms were free to follow."]}, "run_times": {"relaxation_and_ground_state": ["Our DFT code, r²SCAN+U+rVV10 single point (11 atoms, 4×4×4 k-mesh, spin-polarised): 23 s on 4 vCPUs (AMD EPYC).", "Our DFT code, r²SCAN+U+rVV10 single point (22 atoms, 72 k-points, spin-polarised, light settings): 12 s on 16 vCPUs (AMD EPYC).", "Our DFT code, r²SCAN+U+rVV10 search for the lowest filling of the orbitals, 3 runs (spin-polarised, light settings): from 17 s (22 atoms, 12 k-points) to 88 s (11 atoms, 18 k-points) on 4 vCPUs (AMD EPYC), summing to 2.1 min.", "Our DFT code, r²SCAN+U+rVV10 single point, 11 runs: from 9 s (22 atoms, 24 k-points, spin-polarised, light settings) to 18 s (11 atoms, 4×4×4 k-mesh, spin-polarised) on 4 vCPUs (AMD EPYC), summing to 2.6 min.", "Our DFT code, r²SCAN+U+rVV10 single point, 13 runs (spin-polarised): from 6 s (11 atoms, 144 k-points, light settings) to 16 s (22 atoms, 72 k-points, light settings) on 16 vCPUs, summing to 2.1 min.", "Our DFT code, r²SCAN+U+rVV10 relaxation, 9 runs (spin-polarised): from 10 s (11 atoms, 256 k-points, 2 steps) to 37 s (22 atoms, 75 k-points, 2 steps) on 16 vCPUs, summing to 3.3 min.", "Our DFT code, r²SCAN+U+rVV10 single point with band energies, 4 runs (22 atoms, spin-polarised): from 10 s (45 k-points, bands at 12 k-points) to 33 s (144 k-points, bands at 138 k-points) on 16 vCPUs (AMD EPYC), summing to 74 s.", "Our DFT code, r²SCAN+U+rVV10+SOC single point with band energies (22 atoms, 45 k-points, bands at 12 k-points): 27 s on 16 vCPUs (AMD EPYC).", "Together these used 2.3 vCPU-hours."]}}